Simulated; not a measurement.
{"formula": "ZrPd7", "space_group": "Fm-3m", "property": "optical response and colour of a metal", "method": {"name": "r²SCAN", "program": "dft", "known_error": "In our tests on 21 metals, its reflectance near 633 nm missed the measured one by 4 percentage points in the median, but by 19 to 28 in copper, TiN and AuAl₂, and in an earlier test by 38 in VN."}, "notes": ["The spectrum is that of independent particles, without local fields or spin–orbit coupling. The free electrons' damping isn't calculated, but taken as 0.1 eV. The transitions between bands are smeared by 0.1 eV, and their lifetimes, which would smooth peaks and dips, are left out.", "A reflectance is a flat surface's at normal incidence, and the colour is that of its mirror reflection in daylight. They and ε are means over polarisations. The film is free-standing and has that mean ε, and the sunlight is AM1.5G. The sphere is far smaller than the wavelength, and a value for a range is a mean over photon energy.", "The lowest plasmon is taken as the first energy at which ε₁ rises through zero with an ε₂ under 2, or under 5 if that zero is sharp. The strongest peak of energy loss can lie far higher. Over 8 eV ε₁ often grazes zero, so the plasmon can be many eV wide, and another zero could have counted. Its energy hasn't been tested against measurement."], "caution": "The crystal's structure or ground state is in some doubt; see the notes after the results.", "values": {"unscreened_plasma_energy_of_free_electrons_eV": 4.59, "lowest_plasmon_eV": 8.49, "interband_onset_eV": null, "reflectance_percent": {"450 nm": 49, "550 nm": 62, "633 nm": 58, "650 nm": 59}, "permittivity_at_633_nm": {"ε1": -3.1, "ε2": 23}, "interband_ε2": {"0.5 eV": 134, "0.75 eV": 66, "1 eV": 38, "1.25 eV": 26, "1.5 eV": 19, "2 eV": 22, "3 eV": 13, "5 eV": 7.8}, "plasmonic_quality_−ε1/ε2_at_633_nm": 0.14, "colour_CIELAB": {"L*": 82, "a*": -6, "b*": 9, "C*": 11}, "sunlight_absorbed_by_an_opaque_piece_percent": 36, "daylight_through_a_10_nm_film_percent": 21, "absorption_of_a_small_sphere_in_water_um2_per_um3": {"400 to 700 nm": 16, "700 to 1350 nm": 5.2}, "mean_interband_ε2_from_800_to_2500_nm": 48}, "structure": {"cell": {"a": 7.911}, "sites": [["Zr", "4a", 0, 0, 0], ["Pd", "4b", 0.5, 0.5, 0.5], ["Pd", "24d", 0, 0.25, 0.25]], "relaxed_in": "r²SCAN", "starting_structure": "a calculated one from the Alexandria database"}, "ground_state": {"method": "r²SCAN", "program": "dft", "energy_above_hull_meV_per_atom": 56, "magnetic_order": "none"}, "notes_on_the_results": {"notes": ["The mean ε₁ first rises through zero at 3.09 eV, but with an ε₂ of 13 that is too damped to count as a plasmon. The lowest zero that is sharp, or has little loss, is the plasmon at 8.49 eV.", "Up to 8 eV, the mean ε₂ of the transitions between bands has a local peak of 17 at 3.5 eV. It is already over 1 at 0.3 eV, the lowest energy that is looked at, so no onset is given. A clear window, in which it stays under 1 just above the plasmon, is looked for only where the plasmon lies under 5 eV.", "Between 0.5 and 5 eV, a small sphere of it in water absorbs with its most prominent peak at 3.11 eV, where its cross-section for each volume is 25 μm² per μm³ and ε is 0.21 + 12i. By 5 eV that cross-section has risen further, to 63. The sphere's plasmon needs ε₁ near −3.5 and a small ε₂.", "The remaining notes are on the crystal's structure and ground state.", "Another structure of this formula, one from Alexandria in space group I4/mmm, lies 44 meV per atom below the crystal."]}, "run_times": {"this_property": ["r²SCAN single point with independent-particle optics (8 atoms, 8×8×8 k-mesh, 149 bands, k·p interpolation between the k-points): 1.8 min on 4 vCPUs (Intel Xeon)."]}}